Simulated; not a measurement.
{"formula": "SrBi", "space_group": "P4/mmm", "property": "Bader charges", "method": {"name": "r²SCAN+rVV10, with Bader's analysis of the density", "program": "our DFT code", "known_error": "In our tests on over 100 crystals, our DFT code's and VASP's mean charges of an element differed by 0.01 e in the median, and by about 0.3 e at most, in perchlorates, where our DFT code's match a calculation with all the electrons."}, "notes": ["A Bader charge is not an oxidation state: in a salt it's usually smaller, and in an alloy it also counts how the atoms share the space.", "Our own script averages the atoms' charges, and gives any maximum of the density on a bond between two like atoms of a non-metal or metalloid to those atoms.", "Electrons between the atoms, as in an electride, count as an atom's unless the density has a maximum there.", "The values leave out spin–orbit coupling."], "caution": "The crystal's structure or ground state is in some doubt; see the notes after the results.", "structure": {"cell": {"a": 4.345, "c": 3.608}, "sites": [["Sr", "1a", 0, 0, 0], ["Bi", "1d", 0.5, 0.5, 0.5]], "relaxed_in": "r²SCAN+rVV10", "starting_structure": "a calculated one from the Alexandria database"}, "values": {"mean_charges_e": {"Sr": 1.35, "Bi": -1.35}, "mean_basin_volumes_Å3": {"Sr": 21.1, "Bi": 47.0}}, "ground_state": {"method": "r²SCAN+rVV10", "program": "our DFT code", "energy_above_hull_meV_per_atom": 82, "magnetic_order": "none"}, "notes_on_the_results": {"notes": ["The remaining notes are on the crystal's structure and ground state.", "Another structure of this formula, one built by analogy with a form of SrAs, in space group P-62m, lies 75 meV per atom below the crystal.", "Spin–orbit coupling takes the ground state's density of states at the Fermi level from 0.50 to 0.66 per eV per atom. So large a change may come from a sharp peak, and is then unreliable."]}, "run_times": {"this_property": ["Our DFT code, r²SCAN+rVV10 single point with Bader charges (2 atoms, 3,042 k-points): 21 s on 4 vCPUs (Intel Xeon)."]}}